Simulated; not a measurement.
{"property": "binding energies and charge levels of a defect pair", "host": "bixbyite In₂O₃", "formula": "In2O3", "space_group": "Ia-3", "defect": "Zr on a site of In next to a vacancy of O", "symbol": "Zr_In–v_O", "method": "The defects' values and the gaps are calculated by DFT, and not measured. The main ones are the hybrid HSE06's, with PBE0's and r²SCAN's beside them where those were obtained. The program is the DFT code, a plane-wave PAW code, at 420 eV, with one mean-value k-point in each supercell. In every functional the cell is held at r²SCAN's lattice, and the host's sites and the distances between them are r²SCAN's. At each charge r²SCAN relaxed many starts in the small cell (sites, bonds made or broken, spins and random moves), and the best of those in the main cell. HSE06 then relaxed the best few at the charges that might be stable, with further starts where a carrier might settle on one atom. PBE0, whose gap is wider, relaxed HSE06's lowest states again. Charged cells have Kumagai and Oba's correction (Phys. Rev. B 89, 195205), by our own code, with the static permittivity. Band edges are the perfect crystal's in the same functional, a hybrid's from a coarse mesh plus r²SCAN's change to a fine one, and they aren't shifted to the measured gap. As a check of the size, r²SCAN's lowest structures were relaxed again in the large cell. There is no spin–orbit coupling, dispersion term or vibrational energy. Each run's spin is collinear and fixed. Open shells with no net spin were tried only on dangling bonds in a covalent crystal, or where some moments had turned over by themselves. Holes on separate anions were mostly tried only with parallel spins, so their net spin is undecided.", "known_error": "Against 60 measured levels of pairs, most of them in Si and none a deep one in an oxide, this method's HSE06 missed by 0.09 eV on average and by at most 0.42, so close levels or spins may be in the wrong order, and 14 of the 60 came out metastable or at or beyond a band's edge. Against 18 measured binding energies HSE06 missed by 0.21 eV on average and by at most 0.74, nearly always binding too strongly. Other functionals' values weren't checked against measurements. Levels in wide-gap oxides and nitrides are probably less sure, since they move with the share of exact exchange. The large cell moved about 95% of r²SCAN's levels and bindings by 0.09 eV or less, though it tends to move a layered host's further. Searching 61 defects again, with three times the random moves, found a lower state in HSE06 for 5 of them, by 0.2 to 0.5 eV, and at 7 of 183 stable charges.", "definitions": "The two parts are nearest neighbours of their kinds of site, and an interstitial lies beside its partner or on an atom beside it. A binding energy is the separate parts' energy less the pair's, so it's positive where they attract. At a fixed charge the parts share it in the cheapest way that their counted states allow, which may leave a hole (h⁺) or an electron (e⁻) to the crystal. At a given Fermi level each has its own stable charge, and electrons come and go at that level. A neutral defect is the lowest of its neutral state and its charged ones with their carriers given to the crystal, at the band's edge or self-trapped. Each charge has the lowest sites, shape and spin that were found for it, so a level may join states on unlike sites. Levels are thermodynamic. Stable charges, structures and unlabelled values are HSE06's. A level at or just beyond an edge is of a localised state, and may lie inside the real gap, above all where HSE06's is too narrow. Another functional's values are for the same charges, from its own valence band, and may lie outside its own gap. They're left out where no such state was obtained in it, or its lowest isn't counted. A state isn't counted if a carrier has over 30% of its weight spread on the far half of the atoms, so shallow, hydrogen-like levels are missing, and such a donor or acceptor shows as charged across the gap. Nor is one in which the host breaks down at an extreme charge, by joining its anions with more holes than the parts bring or by further atoms leaving their sites, though most that have a milder charge's shape do count, as do most pairs with v_O at +2. Such states weren't searched in full. A state's energy is its cell's less the perfect cell's, with its electrons exchanged at the valence band's top and no reservoir for its atoms. Its nearest atoms are in Å from its middle. An atom's moment is the spin in its share of the cell, which can be a neighbour's dangling bond's. A small v is a vacancy.", "band_gap_eV": {"HSE06": 2.6, "PBE0": 3.3, "r2SCAN": 1.66}, "binding_energies": {"at_fixed_charge": [{"reaction": "Zr_In(+1) + v_O(+2) → Zr_In–v_O(+3)", "binding_eV": {"HSE06": -1.0, "PBE0": -1.0, "r2SCAN": -1.01, "r2SCAN_in_the_large_cell": -1.01}}, {"reaction": "Zr_In(+1) + v_O(+1) → Zr_In–v_O(+2)", "binding_eV": {"HSE06": -0.8, "PBE0": -0.8, "r2SCAN": -0.8}}, {"reaction": "Zr_In(+1) + v_O(+1) + e⁻ → Zr_In–v_O(+1)", "binding_eV": {"HSE06": -0.57}}], "by_fermi_level_in_HSE06": [{"fermi_level": "the host's own trapped hole's", "reaction": "Zr_In(+1) + v_O(+2) → Zr_In–v_O(+3)", "binding_eV": {"HSE06": -1.0}}, {"fermi_level": "mid-gap", "reaction": "Zr_In(+1) + v_O(+2) → Zr_In–v_O(+3)", "binding_eV": {"HSE06": -1.0}}, {"fermi_level": "the conduction band's bottom", "reaction": "Zr_In(+1) + v_O(+1) + e⁻ → Zr_In–v_O(+1)", "binding_eV": {"HSE06": -0.57}}], "between_neutral_defects_in_HSE06": {"binding_eV": {"HSE06": -0.57}, "with_their_carriers_in_the_crystal": ["Zr_In–v_O(+1)", "Zr_In(+1)", "v_O(+1)"]}, "further_apart_in_r2SCAN": {"charge": 3, "about": "Some pairings beyond nearest neighbours, on the nearest pair's kinds of site, each relaxed once at its spin, with no search. A negative energy means that it's bound more strongly.", "pairings": [{"sites_apart_Å": 3.83, "energy_above_the_nearest_pair_eV": {"r2SCAN": -0.32}}, {"sites_apart_Å": 4.03, "energy_above_the_nearest_pair_eV": {"r2SCAN": -0.43}}, {"sites_apart_Å": 4.28, "energy_above_the_nearest_pair_eV": {"r2SCAN": -0.48}}, {"sites_apart_Å": 4.3, "energy_above_the_nearest_pair_eV": {"r2SCAN": -0.49}}, {"sites_apart_Å": 4.31, "energy_above_the_nearest_pair_eV": {"r2SCAN": -0.37}}, {"sites_apart_Å": 4.34, "energy_above_the_nearest_pair_eV": {"r2SCAN": -0.36}}, {"sites_apart_Å": 4.78, "energy_above_the_nearest_pair_eV": {"r2SCAN": -0.44}}, {"sites_apart_Å": 4.98, "energy_above_the_nearest_pair_eV": {"r2SCAN": -0.41}}]}}, "stable_charges_in_HSE06": [3, 2, 1], "charge_transition_levels": [{"transition": "(+3/+2)", "above_valence_band_eV": {"HSE06": 2.33, "PBE0": 2.72, "r2SCAN": 1.47}, "below_conduction_band_in_HSE06_eV": 0.28}, {"transition": "(+2/+1)", "above_valence_band_eV": {"HSE06": 2.37, "PBE0": 2.75, "r2SCAN": 1.59}, "below_conduction_band_in_HSE06_eV": 0.23}], "parts_alone": {"Zr_In": {"stable_charges_in_HSE06": [1], "charge_transition_levels": []}, "v_O": {"stable_charges_in_HSE06": [2, 1], "charge_transition_levels": [{"transition": "(+2/+1)", "above_valence_band_eV": {"HSE06": 2.52, "PBE0": 2.93, "r2SCAN": 1.69}, "below_conduction_band_in_HSE06_eV": 0.08}], "levels_at_or_just_beyond_an_edge_in_HSE06": [{"transition": "(+1/0)", "above_valence_band_eV": {"HSE06": 2.7, "PBE0": 3.09, "r2SCAN": 1.88}, "below_conduction_band_in_HSE06_eV": -0.09, "below_conduction_band_in_PBE0_eV": 0.21}]}}, "states": [{"method": "HSE06", "charge": 3, "stable_for_fermi_levels_eV": [0.0, 2.33], "net_spin_μB": 0, "structure": "One Zr lies on a 6-fold site of In, with 5 O at 1.94 to 2.17 Å. A 4-fold site of O is empty, 2.40 Å from the Zr.", "energy_eV": {"HSE06": 1972.048}, "of_which_Kumagai_Oba_correction_eV": 1.21, "nearest_atoms": ["Zr 0.67 -0.77 0.62", "O 2.12 -1.61 1.62", "O -0.17 0.69 1.74", "O 1.88 0.35 -0.58", "O -0.19 -1.80 -0.93", "O -0.62 -2.08 1.77", "In -1.73 1.99 1.06", "In -1.70 -0.80 -2.11", "In 1.10 1.65 -2.15", "O -0.27 0.33 -3.20", "O -2.48 2.85 -0.64"], "next_state_found": {"method": "HSE06", "higher_by_eV": {"HSE06": 0.06}, "net_spin_μB": 0, "structure": "One Zr lies on a 6-fold site of In, with 5 O at 1.94 to 2.10 Å. A 4-fold site of O is empty, 2.37 Å from the Zr. Of the host's other atoms, these have drawn apart: In–O from 2.23 to 2.92 Å."}}, {"method": "HSE06", "charge": 2, "stable_for_fermi_levels_eV": [2.33, 2.37], "net_spin_μB": 1, "structure": "One Zr lies on a 6-fold site of In, with 5 O at 1.96 to 2.17 Å. A 4-fold site of O is empty, 2.37 Å from the Zr. Its largest moments, in μB, are 0.16 on In and 0.12 on In.", "energy_eV": {"HSE06": 1974.375}, "of_which_Kumagai_Oba_correction_eV": 0.558, "nearest_atoms": ["Zr 0.66 0.76 -0.63", "O 2.12 1.61 -1.62", "O 1.93 -0.32 0.55", "O -0.14 -0.63 -1.89", "O -0.15 1.85 0.92", "O -0.61 2.11 -1.76", "In -1.68 -1.91 -0.94", "In -1.69 0.72 2.03", "In 1.03 -1.61 2.09", "O -0.27 -0.32 3.26", "O -2.55 -2.93 0.65"], "next_state_found": {"method": "HSE06", "higher_by_eV": {"HSE06": 0.18}, "net_spin_μB": 1, "structure": "One Zr lies on a 6-fold site of In, with 5 O at 1.95 to 2.12 Å. A 4-fold site of O is empty, 2.36 Å from the Zr. No atom near it has a moment of 0.1 μB."}}, {"method": "HSE06", "charge": 1, "stable_for_fermi_levels_eV": [2.37, 2.6], "net_spin_μB": 0, "structure": "One Zr lies on a 6-fold site of In, with 5 O at 1.98 to 2.18 Å. A 4-fold site of O is empty, 2.35 Å from the Zr.", "energy_eV": {"HSE06": 1976.746}, "of_which_Kumagai_Oba_correction_eV": 0.145, "nearest_atoms": ["Zr 0.65 0.75 -0.63", "In -1.59 -1.80 -0.75", "O 2.12 1.62 -1.63", "O 2.00 -0.27 0.51", "O -0.09 -0.56 -2.03", "O -0.13 1.90 0.90", "In -1.67 0.62 1.92", "O -0.59 2.13 -1.77", "In 0.93 -1.56 2.00", "O -0.28 -0.31 3.32", "O -2.60 -3.00 0.69"], "next_state_found": {"method": "HSE06", "higher_by_eV": {"HSE06": 0.19}, "net_spin_μB": 0, "structure": "One Zr lies on a 6-fold site of In, with 5 O at 2.01 to 2.15 Å. A 4-fold site of O is empty, 2.34 Å from the Zr."}}], "search": {"charges_tried": [-1, 0, 1, 2, 3], "r2SCAN_relaxations_in_the_small_cell": 296, "r2SCAN_relaxations_in_the_main_cell": 27, "HSE06_relaxations": 9}, "host_crystal": {"lattice": "relaxed in r²SCAN", "primitive_cell_Å": ["5.0785 5.0785 5.0785", "5.0785 -5.0785 -5.0785", "-5.0785 5.0785 -5.0785"], "atoms_Å": ["In 0.0000 0.0000 0.0000", "In 0.0000 5.0785 0.0000", "In 0.0000 0.0000 -5.0785", "In 5.0785 0.0000 0.0000", "In -2.1945 5.0785 -2.5393", "In 7.2731 0.0000 -2.5393", "In 2.1945 0.0000 -2.5393", "In 2.8840 5.0785 -2.5393", "In 2.5393 2.8840 0.0000", "In 2.5393 2.1945 -5.0785", "In 7.6178 2.1945 0.0000", "In -2.5393 2.8840 -5.0785", "In 0.0000 2.5393 -7.2731", "In 5.0785 2.5393 2.1945", "In 5.0785 2.5393 -2.8840", "In 0.0000 2.5393 -2.1945", "O 0.9685 1.4232 -3.7361", "O 4.1100 3.6553 -1.3424", "O -0.9685 3.6553 -3.7361", "O 6.0471 1.4232 -1.3424", "O 0.9685 8.7339 -1.3424", "O 4.1100 -3.6553 -3.7361", "O -0.9685 6.5017 -1.3424", "O 6.0471 -1.4232 -3.7361", "O 1.3424 6.0471 -3.6553", "O 3.7361 -0.9685 -1.4232", "O 1.3424 4.1100 -1.4232", "O 3.7361 0.9685 -3.6553", "O 3.7361 6.0471 3.6553", "O 1.3424 -0.9685 -8.7339", "O 3.7361 4.1100 1.4232", "O 1.3424 0.9685 -6.5017", "O 1.4232 6.4210 0.9685", "O 3.6553 -1.3424 -6.0471", "O 3.6553 6.4210 -0.9685", "O 1.4232 -1.3424 -4.1100", "O 3.6553 3.7361 -4.1100", "O 1.4232 1.3424 -0.9685", "O 1.4232 3.7361 -6.0471", "O 3.6553 1.3424 0.9685"], "static_permittivity_in_r2SCAN_xx_yy_zz": [10.5, 10.5, 10.5], "supercells": {"small": {"atoms": 80, "nearest_image_Å": 10.2}, "main": {"atoms": 160, "nearest_image_Å": 14.4, "matrix": [[-1, 1, 0], [-1, -1, -2], [-1, -2, -1]], "k_point": [-0.02, 0.52, -0.25]}, "large": {"atoms": 320, "nearest_image_Å": 17.6}}}, "notes_on_the_results": {"notes_with_values_in_HSE06_unless_they_name_another_method": ["In HSE06 the host traps a hole by itself, 0.11 eV from the band's edge, so a further one that a defect holds no more than 0.05 eV deeper isn't counted."]}, "run_times": ["search of many r²SCAN relaxations, four at a time, in the small cell, 10 runs (79 to 80 atoms): 490 to 1,270 s each on 16 vCPUs (AMD EPYC, Intel Xeon).", "r²SCAN relaxation, in the main cell, 36 runs: 62 to 309 s each on 8 vCPUs (AMD EPYC).", "HSE06 band edges, in the primitive cell (40 atoms): 15 s on 32 vCPUs (AMD EPYC).", "r²SCAN band edges, in the primitive cell, 2 runs (40 atoms): 7 to 12 s each on 32 vCPUs (AMD EPYC).", "HSE06 relaxation, in the main cell, 10 runs: 6 to 13 s each on one H100.", "r²SCAN relaxation, in the large cell: 54 s on 32 vCPUs (AMD EPYC).", "r²SCAN relaxation, in the large cell, 3 runs: 7 to 14 s each on one H100.", "PBE0 relaxation, in the main cell, 4 runs: 6 to 12 s each on one H100.", "PBE0 band edges, in the primitive cell (40 atoms): 12 s on 32 vCPUs (AMD EPYC)."]}